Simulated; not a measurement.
{"formula": "Hg3Tl2S2", "space_group": "Cmmm", "property": "orbital make-up of the electronic states", "method": {"name": "r²SCAN+rVV10, with Löwdin's projections of the states", "program": "our DFT code", "known_error": "In our tests on 61 crystals, our DFT code and VASP agreed within 0.05 eV on a centre and 1 point on a share nine times in ten, but another choice of orbitals often changes a share by 10 to 60% of itself, and typically moves a centre by 0.1 eV, or by 0.3 for an early metal's d and 0.7 for a metal's p."}, "notes": ["Our DFT code projects the states on free atoms' orbitals, made orthogonal by Löwdin's method, and our own script averages over energy, so counts and shares are approximate.", "A shell's centre is the mean energy of the middle 80% of its filled states, over all its element's atoms, and its marks are the means around their 10% and 90% points. Its count includes its share of the bonds, so a formally empty shell has one too.", "Energies are from the valence-band top, and states are counted down to −17 eV. A shell may have gaps between its marks, so its centre is a mean and needn't be a level. Weight in a distant band can pull a mark far out, and the centre too.", "The shares of the highest filled and the lowest empty state are means over any states that are degenerate with them. Those within 0.3 eV can differ, since a flatter band nearby can outweigh that state.", "These states are calculated without spin–orbit coupling, which would split Hg 5d and Tl 6p."], "caution": "Some of these results are doubtful; see the notes after them.", "values": {"filled_shells": {"Hg 5d": {"electrons_per_atom": 9.9, "centre_eV": -6.89, "lower_mark_eV": -7.8, "upper_mark_eV": -6.2}, "Tl 6s": {"electrons_per_atom": 1.8, "centre_eV": -4.79, "lower_mark_eV": -7.2, "upper_mark_eV": -1.2}, "Tl 6p": {"electrons_per_atom": 1.3, "centre_eV": null, "lower_mark_eV": null, "upper_mark_eV": -1.3}, "S 3p": {"electrons_per_atom": 4.7, "centre_eV": -2.68, "lower_mark_eV": -6.3, "upper_mark_eV": -1.0}}, "shares_within_0.3_eV_of_the_valence_band_top_percent": {"S 3p": 49, "Tl 6s": 22, "Tl 6p": 3, "Hg 5d": 2, "the rest": 24}, "shares_within_0.3_eV_of_the_conduction_band_bottom_percent": {"Tl 6p": 44, "S 3p": 6, "Tl 6s": 5, "Hg 5d": 1, "the rest": 44}, "shares_of_the_highest_filled_state_percent": {"S 3p": 52, "Tl 6s": 23, "Hg 5d": 2, "the rest": 23}, "shares_of_the_lowest_empty_state_percent": {"Tl 6p": 66, "Tl 6s": 5, "the rest": 28}}, "structure": {"cell": {"a": 3.916, "b": 28.107, "c": 3.834}, "sites": [["Hg", "2a", 0, 0, 0], ["Hg", "4i", 0, 0.2066, 0], ["Tl", "4j", 0, 0.3732, 0.5], ["S", "4i", 0, 0.0823, 0]], "relaxed_in": "r²SCAN+rVV10", "starting_structure": "a calculated one from the Alexandria database"}, "ground_state": {"method": "r²SCAN+rVV10", "program": "our DFT code", "energy_above_hull_meV_per_atom": 96, "magnetic_order": "none"}, "notes_on_the_results": {"notes": ["Part of Tl 6p lies far down, among the s bands, which pull its lower mark down to −12.0 eV, and can pull its centre too, which comes out at −4.19 eV, so neither is given as a value.", "The rest of the states lies in shells that aren't named, such as most elements' outer s, or in no orbital, as between the atoms. At the conduction-band bottom it is so large that the named shells are a poor description. Most metals' empty p shells aren't projected on, so their neighbours' counts and shares take in part of that weight.", "The remaining notes are on the crystal's structure and ground state.", "In r²SCAN+rVV10, a gap as narrow as this crystal's is often half the real one, or less."]}, "run_times": {"this_property": ["Our DFT code, r²SCAN+rVV10 single point with density of states (7 atoms, 8×8×8 k-mesh, 2,940-point k-mesh for the density of states): 51 s on 16 vCPUs (Intel Xeon)."]}}